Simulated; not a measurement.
{"formula": "SrAu10Zn2", "space_group": "Fmmm", "property": "plasma frequency and Fermi velocity", "method": {"name": "r²SCAN", "program": "The DFT code and BoltzTraP2 26.3.1", "known_error": "In our tests on 28 metals, its plasma frequencies missed the measured ones by 13% in the median and were mostly too high, most of all in the magnets Fe and FeSn, at 1.7 and 2.6 times the measured."}, "notes": ["BoltzTraP2 interpolated the bands from 8007 irreducible k-points. The sums over the Fermi surface are at 300 K, without spin–orbit coupling. The plasma frequency is Drude's, unscreened. All electrons are taken to have one mean free path λ, which isn't calculated. Correlations that make electrons heavier are left out."], "structure": {"cell": {"a": 5.486, "b": 12.717, "c": 13.972}, "sites": [["Sr", "4a", 0, 0, 0], ["Au", "8e", 0.25, 0.25, 0], ["Au", "16m", 0, 0.1105, 0.3794], ["Au", "16m", 0, 0.166, 0.174], ["Zn", "8d", 0.25, 0, 0.25]], "relaxed_in": "r²SCAN", "starting_structure": "a calculated one from the Alexandria database"}, "values": {"plasma_frequency_eV": 5.09, "rms_fermi_velocity_1e5_m_per_s": 8.2, "resistivity_times_mean_free_path_1e-16_ohm_m2": 16.3, "lowest_plasma_frequency_eV": 4.8, "highest_plasma_frequency_eV": 5.47, "resistivity_times_mean_free_path_along_best_axis_1e-16_ohm_m2": 13.8, "resistivity_times_mean_free_path_along_worst_axis_1e-16_ohm_m2": 18.5}, "ground_state": {"method": "r²SCAN", "program": "dft", "energy_above_hull_meV_per_atom": 19, "magnetic_order": "none"}, "notes_on_the_results": {"notes": ["The plasma frequency is 5.47 eV along a, 4.98 along c and 4.80 along b, with a root mean square of 5.09. On their own k-mesh, these sums have 0.28 states per eV and atom at the Fermi level.", "The resistivity times λ is 13.8 × 10⁻¹⁶ Ω m² along a, 17.3 along c and 18.5 along b, with a harmonic mean of 16.3."]}, "run_times": {"this_property": ["r²SCAN single point with band energies, 25 runs (13 atoms, 180 k-points): from 16 s (bands at 69 k-points) to 93 s (bands at 708 k-points) on 16 vCPUs (AMD EPYC), summing to 15 min.", "BoltzTraP2, band interpolation and Boltzmann transport, 5 runs (13 atoms, 6 bands): from 8 s (69 irreducible k-points) to 46 s (2,835 irreducible k-points) on 4 vCPUs (Intel Xeon), summing to 86 s.", "BoltzTraP2, band interpolation and Boltzmann transport (13 atoms, 6 bands, 8,007 irreducible k-points): 3.6 min on 32 vCPUs (Intel Xeon).", "Together these used 6.0 vCPU-hours."]}}